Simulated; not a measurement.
{"molecule": "C5Me5", "what": "The cross section and rate for the ionisation of pentamethylcyclopentadienyl radical by electrons, with its polarisability, in the gas", "formula": "C10H15", "smiles": "C[C]1C(C)=C(C)C(C)=C1C", "about": "Each species is calculated as one molecule in vacuum, in its lowest form found. Molecules are chosen to fill series, and some have never been made.", "method": {"structure": "The lowest form found of the neutral, a doublet, from starts that the learned potential OrbMol-v2 proposed. It was relaxed in ωB97X-D3(BJ), in PySCF.", "cross_section": "The binary-encounter-Bethe (BEB) model of Kim and Rudd (Phys. Rev. A 50, 3954), a formula with no fitted constant, on the binding and kinetic energies of Hartree–Fock orbitals from PySCF 2.15.1. Those are in def2-TZVP. The level with the largest share (98%) of the orbital that ωB97X-D3(BJ)'s ion lacks is moved to ωB97M-V's vertical ionisation energy, as is any that lies above that, and the others keep Hartree–Fock's energies, which are often too deep. The rates depend strongly on those levels, so they're rougher than the peak. It's the total over all the ions that a collision gives, but leaves out excitation followed by autoionisation. Orbitals of like energies are listed together.", "on_G₀W₀'s_levels": "The same sum, on ωB97X-D3(BJ)'s orbitals in that basis, with their binding energies from PySCF's G₀W₀ (density-fitted, by analytic continuation), and with no level moved. Each estimates a band of the photoelectron spectrum, without spin–orbit coupling, though beyond about 20 eV a real band often breaks up into satellites. Levels that DFT puts deeper than 40 eV only keep DFT's energies, and are marked so. A level's make-up is Löwdin's, in the free atoms' orbitals. Each spin has levels of its own, which only roughly stand for the ion's multiplets.", "dipole_and_polarisability": "ωB97M-V without its VV10 term, in PySCF, with all electrons in x2c-TZVPPall and diffuse functions. The polarisability is the electronic part alone, from the dipole in small static fields."}, "checks_against_measurements": ["On 13 measured peak cross sections of main-group molecules (etchants, CO2 and halides of Si, Ga, Ge and Sn), BEB on Hartree–Fock's levels is off by a mean of 1.54 Å² (20.6%), and it misses the limits that were set beforehand (20% in values, 50% in their differences, and 85% of those with the right sign). Its mean signed error is -9.8%, and its largest is 3.71 Å². Its differences between related molecules are 38% off, and 10 of the 11 that are clearly not zero have the right sign. On those 13, BEB on G₀W₀'s levels is off by 22.7%, and misses the limits too. On 7 more (alcohols, oxides of nitrogen and C2H2), which are too few to judge, the two are off by 12.5% and 20.6%, or 16.1% and 19.5% with a rough value for SiMe4.", "The rates, and the cross sections away from the peak, aren't checked.", "On 240 measured photoelectron bands up to 20 eV, of 50 small closed-shell molecules with no metal (matched in order), G₀W₀ is off by a mean of 0.24 eV (1.6%) and at most 1.0 eV, which passes the limit of 3% that was set beforehand. On 58 measured first bands of closed shells, many with heavy atoms, G₀W₀ is off by a mean of 0.15 eV (1.3%) and at most 0.5 eV, which passes the limit of 3% that was set beforehand. Radicals' aren't checked.", "On 16 measured polarisabilities (of hydrides, halides, three metallocenes and OsO4), ωB97M-V is off by a mean of 0.31 Å³ (3.6%), which passes the limit of 6% that was set beforehand, as do its trends. It had no case like this one, so this counts as unchecked."], "vertical_ionisation_energy_eV": {"ωB97M-V": 7.04, "PBE0-D3(BJ)": 6.91, "r²SCAN-D4": 6.81, "B2GP-PLYP-D3(BJ)": 6.92, "CCSD(T)": 7.17}, "Hartree–Fock_orbitals_[binding_eV,kinetic_eV,electrons]": [[7.4, 32.4, 1], [7.8, 32.4, 1, "moved to the ionisation energy"], [8.4, 33.9, 1], [11.0, 26.9, 1], [12.5, 28.0, 1], [12.5, 38.6, 4], [13.3, 40.0, 2], [13.9, 39.0, 2], [14.1, 28.9, 2], [14.7, 26.9, 6], [15.0, 26.5, 3], [15.3, 25.2, 2], [15.8, 23.9, 2], [15.8, 30.6, 4], [16.6, 23.2, 1], [16.7, 32.2, 2], [18.7, 34.2, 4], [21.7, 40.6, 1], [22.7, 40.8, 3], [25.6, 34.0, 2], [26.2, 36.6, 4], [28.0, 37.4, 3], [28.4, 37.4, 1], [31.5, 38.1, 2], [305.2, 435.9, 20]], "BEB_cross_section_Å²": {"8 eV": 0.224, "10 eV": 0.952, "12 eV": 1.69, "15 eV": 3.37, "20 eV": 8.46, "30 eV": 16.1, "50 eV": 22.6, "70 eV": 23.9, "100 eV": 23.3, "200 eV": 18.4, "500 eV": 10.7, "1000 eV": 6.5}, "its_peak": {"eV": 74, "Å²": 24.0}, "BEB_rate_coefficient_for_Maxwellian_electrons_m³_per_s": {"kT = 2 eV": {"value": 1.1e-15, "with_the_methods'_highest_and_lowest_ionisation_energies": [1e-15, 1.2e-15]}, "kT = 3 eV": {"value": 6.2e-15, "with_the_methods'_highest_and_lowest_ionisation_energies": [6.1e-15, 6.4e-15]}, "kT = 5 eV": {"value": 3.4e-14, "with_the_methods'_highest_and_lowest_ionisation_energies": [3.3e-14, 3.4e-14]}, "kT = 10 eV": {"value": 1.7e-13, "with_the_methods'_highest_and_lowest_ionisation_energies": [1.6e-13, 1.7e-13]}}, "on_G₀W₀'s_levels": {"G₀W₀_levels_[binding_eV,kinetic_eV,electrons,make-up]": [[7.3, 34.0, 3, "89% C 2p"], [10.6, 27.9, 1, "80% C 2p"], [11.4, 28.7, 1, "75% C 2p, 22% H 1s"], [11.5, 39.4, 4, "82% C 2p"], [12.1, 41.2, 2, "86% C 2p"], [12.6, 40.3, 2, "87% C 2p"], [13.3, 29.7, 2, "60% C 2p, 38% H 1s"], [13.8, 27.7, 5, "61% C 2p, 36% H 1s"], [14.1, 26.8, 5, "62% C 2p, 35% H 1s"], [14.5, 25.0, 2, "64% C 2p, 32% H 1s"], [14.6, 31.9, 4, "66% C 2p, 24% H 1s"], [14.9, 23.5, 2, "73% C 2p, 20% H 1s"], [15.2, 32.7, 2, "76% C 2p"], [16.7, 34.0, 4, "71% C 2p"], [19.2, 41.5, 1, "40% C 2s, 37% C 2p"], [19.8, 41.9, 3, "41% C 2s, 35% C 2p"], [22.4, 34.8, 2, "40% C 2s, 31% C 2p"], [22.9, 37.6, 4, "52% C 2s, 29% H 1s"], [24.1, 37.9, 4, "60% C 2s, 22% C 2p"], [26.5, 38.7, 2, "74% C 2s"], [279.3, 435.4, 20, "99% C 1s", "DFT's"]], "BEB_cross_section_Å²": {"8 eV": 0.257, "10 eV": 1.07, "12 eV": 1.98, "15 eV": 4.57, "20 eV": 10.7, "30 eV": 19.4, "50 eV": 26.2, "70 eV": 27.4, "100 eV": 26.4, "200 eV": 20.6, "500 eV": 11.9, "1000 eV": 7.18}, "its_peak": {"eV": 70, "Å²": 27.4}, "BEB_rate_coefficient_for_Maxwellian_electrons_m³_per_s": {"kT = 2 eV": 1.3e-15, "kT = 3 eV": 7.7e-15, "kT = 5 eV": 4.2e-14, "kT = 10 eV": 2e-13}, "agreement": "Its first level, at 7.27 eV, is 3% above ωB97M-V's vertical ionisation energy. Its peak is 14% above that on Hartree–Fock's levels, and its rate at kT = 3 eV is 24% above theirs."}, "in_ωB97M-V": {"dipole_moment_D": 0.09, "mean_polarisability_Å³": 18.3}, "atoms_in_ωB97X-D3(BJ)_Å": "C 0.000 0.000 0.000; C 1.305 -0.719 0.092; C 2.600 -0.181 -0.204; C 2.861 1.225 -0.668; C 3.518 -1.193 0.021; C 5.004 -1.157 -0.138; C 2.784 -2.408 0.472; C 3.469 -3.697 0.805; C 1.448 -2.107 0.511; C 0.292 -2.983 0.898; H -0.501 0.032 0.983; H -0.691 -0.523 -0.684; H 0.120 1.033 -0.357; H 2.518 1.970 0.070; H 2.344 1.446 -1.617; H 3.934 1.400 -0.833; H 5.344 -1.915 -0.865; H 5.510 -1.388 0.816; H 5.360 -0.176 -0.481; H 4.029 -4.088 -0.061; H 2.754 -4.470 1.119; H 4.200 -3.562 1.621; H -0.266 -2.564 1.753; H 0.625 -3.991 1.184; H -0.429 -3.095 0.069", "run_times": ["ωB97X-D3(BJ) relaxations of a neutral species, with its vibrations, and its single points in four functionals and with spin–orbit coupling, and its ions at that structure, its Hartree–Fock orbitals and its dipole in small fields, in PySCF (25 atoms): 2,127 s on 8 vCPUs (AMD EPYC).", "ωB97X-D3(BJ) single points of a neutral and its cation, with the neutral's Hartree–Fock orbitals and G0W0 levels, in PySCF (25 atoms): 336 s on 8 vCPUs (Intel Xeon)."]}